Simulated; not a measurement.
{"formula": "Cu9S5", "space_group": "R-3m", "property": "optical response and colour of a metal", "method": {"name": "r²SCAN", "program": "dft", "known_error": "In our tests on 21 metals, its reflectance near 633 nm missed the measured one by 4 percentage points in the median, but by 19 to 28 in copper, TiN and AuAl₂, and in an earlier test by 38 in VN."}, "notes": ["The spectrum is that of independent particles, without local fields or spin–orbit coupling. The free electrons' damping isn't calculated, but taken as 0.1 eV. The transitions between bands are smeared by 0.1 eV, and their lifetimes, which would smooth peaks and dips, are left out.", "A reflectance is a flat surface's at normal incidence, and the colour is that of its mirror reflection in daylight. They and ε are means over polarisations. The film is free-standing and has that mean ε, and the sunlight is AM1.5G. The sphere is far smaller than the wavelength, and a value for a range is a mean over photon energy. The dip is the lowest clear local minimum from 390 to 750 nm, and its place is only rough.", "r²SCAN puts the filled d bands of Cu too high, so any transitions from them begin too low, in a true metal by some tenths of an eV.", "The lowest plasmon is taken as the first energy at which ε₁ rises through zero with an ε₂ under 2, or under 5 if that zero is sharp. The strongest peak of energy loss can lie far higher."], "caution": "The crystal's structure or ground state is in some doubt; see the notes after the results.", "values": {"unscreened_plasma_energy_of_free_electrons_eV": 2.2, "least_unscreened_plasma_energy_over_polarisations_eV": 1.41, "polarisation_of_plasmon_and_onset": "across c", "lowest_plasmon_eV": 1.08, "interband_onset_eV": null, "width_of_clear_window_above_plasmon_eV": 0.0, "reflectance_percent": {"450 nm": 27, "550 nm": 32, "633 nm": 32, "650 nm": 31}, "permittivity_at_633_nm": {"ε1": 11, "ε2": 5.0}, "dip_in_reflectance": {"wavelength_nm": 440, "reflectance_percent": 27}, "interband_ε2": {"0.5 eV": 16, "0.75 eV": 3.7, "1 eV": 2.3, "1.25 eV": 1.5, "1.5 eV": 0.61, "2 eV": 5.3, "3 eV": 4.8, "5 eV": 8.1}, "colour_CIELAB": {"L*": 63, "a*": -3, "b*": 6, "C*": 6}, "sunlight_absorbed_by_an_opaque_piece_percent": 69, "daylight_through_a_10_nm_film_percent": 49, "width_of_hyperbolic_range_eV": 0.17, "absorption_of_a_small_sphere_in_water_um2_per_um3": {"400 to 700 nm": 8.2, "700 to 1350 nm": 6.7}, "mean_interband_ε2_from_800_to_2500_nm": 3.4}, "structure": {"cell": {"a": 3.853, "c": 48.072}, "sites": [["Cu", "3a", 0, 0, 0], ["Cu", "6c", 0, 0, 0.1481], ["Cu", "6c", 0, 0, 0.2517], ["Cu", "6c", 0, 0, 0.3625], ["Cu", "6c", 0, 0, 0.449], ["S", "3b", 0, 0, 0.5], ["S", "6c", 0, 0, 0.1], ["S", "6c", 0, 0, 0.2986]], "relaxed_in": "r²SCAN", "starting_structure": "a calculated one from the Materials Project"}, "ground_state": {"method": "r²SCAN", "program": "dft", "energy_above_hull_meV_per_atom": 70, "magnetic_order": "none"}, "notes_on_the_results": {"notes": ["The free electrons' plasma energy is 2.20 eV (2.5 across c and 1.4 along c). The plasmon is given for light polarised across c, where the crystal conducts best. With the transitions between bands, the lowest plasmon lies at 1.08 eV, where that polarisation's ε₁ rises through zero and ε₂, with the free electrons' part, is 1.9. By axis, the lowest plasmons are: 1.08 eV across c and none under 8 eV (a zero at 0.74 eV is too damped) along c.", "Up to 8 eV, the mean ε₂ of the transitions between bands has local peaks of 7.2 at 2.4 eV and 10 at 5.7 eV. For light polarised across c, the ε₂ of the transitions between bands is already over 1 at 0.3 eV, the lowest energy that is looked at, so no onset is given. But it falls under 1 higher up. Counting only energies below 5 eV, it stays there longest from 1.34 eV, and that stretch ends at 1.74 eV. It is over 1 at the plasmon, so no clear window, in which it would stay under 1, opens there.", "At 633 nm, depending on the polarisation, it reflects 30% across c and 34% along c, a contrast of 4 points.", "Between 0.5 and 5 eV, a small sphere of it in water absorbs with its most prominent peak at 0.95 eV, where its cross-section for each volume is 33 μm² per μm³ and ε is −3.3 + 2.1i for the polarisation that absorbs most. The sphere's plasmon needs ε₁ near −3.5 and a small ε₂.", "From 0.82 eV to 0.99 eV the crystal is hyperbolic: ε₁ is negative for one polarisation and positive for another, and in both larger in size than ε₂. The loss matters least at 0.92 eV, where ε is −4.4 + 2.3i across c and 5.6 + 3.1i along c. Its lower end is set by the positive ε₁, and just beyond it ε is 2.5 + 2.6i along c. Its upper end is set by the negative ε₁, and just beyond it ε is −1.8 + 1.9i across c.", "The remaining notes are on the crystal's structure and ground state.", "Learned potentials relaxed some other structures of this formula and put them higher, and DFT didn't calculate them, so one may still be lower."]}, "run_times": {"this_property": ["r²SCAN single point with independent-particle optics (14 atoms, 361 k-points, 64 empty bands): 35 min on 4 vCPUs (AMD EPYC)."]}}